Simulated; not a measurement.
{"formula": "PrBi", "space_group": "Fm-3m", "property": "Seebeck coefficient against doping and temperature", "of": {"carriers": "holes"}, "method": {"name": "Boltzmann equation at a constant relaxation time, on HSE06's bands without spin–orbit coupling, as our own script fitted them to its levels and r²SCAN's", "program": "Our DFT code and BoltzTraP2 26.3.1", "known_error": "In our tests on five undoped semimetals at 300 K, it had the wrong sign in two, and missed the measured coefficients by 8 to 79 μV/K, while it gave another, Fe₂VAl, a false gap of about 1 eV. In later tests with our DFT code on ScAs and WSi₂, whose bands overlap by over 1 eV, it had the right signs, and missed their small coefficients by up to 7 μV/K. Our only test on a doped crystal whose bands overlap by over 0.1 eV in r²SCAN was Cu₃SbSe₄, which is really a semiconductor, and there it missed measured coefficients by up to 370 μV/K. Those tests were with spin–orbit coupling."}, "notes": ["Each mass is that of one parabolic band with as many holes and the same conductivity or Seebeck coefficient. Those are of the holes alone, and count the undoped crystal's own among them.", "While one sign of carrier conducts, the coefficient depends on how the relaxation time changes with energy, and not on its length. The second set of values has scattering in proportion to the density of states, which in doped crystals missed measurements by more, nearly always falling short, and sometimes had the wrong sign. Among undoped semimetals it had the measured sign in CoSi, NbP, NbAs, TaAs and ScAs, but on r²SCAN's bands not in Fe₂VAl.", "Doping only moves the Fermi level in the static crystal's bands, which is crude at 10²¹ per cm³. Phonon drag and polarons are left out, and whether the crystal can be so doped or so heated isn't calculated.", "The remaining notes are on the crystal's structure and ground state.", "Pr is calculated as trivalent, with its 4f electrons held in the core, so their moment and levels are left out. Its PAW file is pslibrary's, regenerated with an added f projector that was set by agreement with VASP.", "The ground state's values with spin–orbit coupling are our DFT code's without it, plus the changes that VASP finds in r²SCAN, since our DFT code can't add it with our PAW files that hold 4f electrons in the core."], "caution": "Some of these results are doubtful; see the notes after them.", "values": {"net_doping_per_cm3": [1e+18, 1e+19, 1e+20, 1e+21], "seebeck_coefficient_microvolt_per_K": {"300 K": [-4, -3, -3, 7], "600 K": [-7, -7, -5, 14], "900 K": [-10, -10, -7, 22]}, "seebeck_coefficient_with_scattering_by_density_of_states_microvolt_per_K": {"300 K": [1, 1, 1, -2], "600 K": [2, 2, 2, -5], "900 K": [1, 1, 1, -7]}, "conductivity_over_relaxation_time_1e18_per_ohm_m_s": {"300 K": [100, 100, 100, 110], "600 K": [110, 110, 100, 110], "900 K": [110, 110, 110, 110]}, "undoped_seebeck_coefficient_microvolt_per_K": {"300 K": -4, "600 K": -7, "900 K": -10}, "undoped_seebeck_coefficient_with_scattering_by_density_of_states_microvolt_per_K": {"300 K": 1, "600 K": 2, "900 K": 1}, "undoped_conductivity_over_relaxation_time_1e18_per_ohm_m_s": {"300 K": 100, "600 K": 110, "900 K": 110}, "undoped_carriers_of_each_sign_per_cm3": {"300 K": 3.4e+20, "600 K": 3.6e+20, "900 K": 3.8e+20}, "fermi_level_below_the_valence_band_top_eV": {"300 K": [0.6, 0.61, 0.64, 0.94], "600 K": [0.61, 0.61, 0.64, 0.93], "900 K": [0.61, 0.61, 0.64, 0.92]}, "conductivity_mass_in_electron_masses": {"300 K": [0.19, 0.19, 0.2, 0.27], "600 K": [0.2, 0.2, 0.2, 0.28], "900 K": [0.21, 0.21, 0.21, 0.28]}, "seebeck_mass_in_electron_masses": {"300 K": [0.33, 0.33, 0.35, 0.44], "600 K": [0.34, 0.34, 0.34, 0.45], "900 K": [0.34, 0.34, 0.35, 0.49]}, "highest_power_factor_over_relaxation_time_1e10_W_per_m_K2_s": {"300 K": 0.51, "600 K": 2.1, "900 K": 5.4}, "doping_at_that_power_factor_per_cm3": {"300 K": 1e+21, "600 K": 1e+21, "900 K": 1e+21}, "seebeck_coefficient_at_that_power_factor_microvolt_per_K": {"300 K": 7, "600 K": 14, "900 K": 22}, "overlap_of_these_bands_eV": 1.01}, "structure": {"cell": {"a": 6.521}, "sites": [["Pr", "4a", 0, 0, 0], ["Bi", "4b", 0.5, 0.5, 0.5]], "relaxed_in": "r²SCAN+rVV10", "starting_structure": "a measured one from the Crystallography Open Database"}, "ground_state": {"method": "r²SCAN+rVV10", "program": "our DFT code", "energy_above_hull_meV_per_atom": 0, "magnetic_order_without_4f_moments": "none"}, "notes_on_the_results": {"notes": ["The bands are r²SCAN's, corrected by a fit to HSE06's own levels at 78 k-points. Near the edges the fit misses a point that is left out of it by about 1 meV, on average.", "The bands have an overlap of 1.01 eV, against an overlap of 0.97 eV in r²SCAN. A narrow gap or an overlap can change much with the method, and these results with it. The 4f electrons of Pr are held in the core. That leaves out their moments, which would scatter the carriers, and their levels, which may lie in the gap and trap them.", "Within 0.3 eV of their top, the valence bands have maxima at Γ (one valley, shared by 3 bands).", "These bands leave out spin–orbit coupling, which our DFT code can't give with the PAW files that we made to hold 4f in the core. It would change the coefficient wherever it splits or moves a band's edge, and may well split the holes', which several bands share. In VASP's r²SCAN, the bands have an overlap of 1.06 eV with it, and an overlap of 0.94 eV without.", "BoltzTraP2 interpolated the bands from 524 k-points that symmetry leaves distinct, and misses further points in and around the overlap by about 2 meV.", "If the real crystal has a gap, even HSE06 may leave it too narrow or closed, since the structure was relaxed without one, which can move the bonds that set it.", "The undoped crystal's own electrons and holes change the coefficient by 10 μV/K or more up to 10²⁰ per cm³ at 300 K, up to 10²¹ at 600 K and up to 10²¹ at 900 K, and the second set's often at heavier doping and lower temperature too. Those values, of which some even have their sign reversed, hang on the overlap, and on giving electrons and holes the same relaxation time.", "The undoped values hang on the overlap, and the coefficient above all on the assumption that electrons and holes have the same relaxation time. At 300, 600 and 900 K the two sets disagree even in its sign, so the bands alone don't settle it.", "The highest power factor is sought among the dopings of 10¹⁷ to 10²¹ per cm³ that give the coefficient the carriers' own sign, and leave the Fermi level within 0.5 eV of the overlap. At 300, 600 and 900 K it is still rising at one of those limits. At 300, 600 and 900 K its coefficient is under 100 μV/K in size, so the carriers' own conduction of heat would leave a poor thermoelectric."]}, "run_times": {"this_property": ["Our DFT code, r²SCAN single point, 2 runs (2 atoms): 4 s (5×5×5 k-mesh) and 5 s (15×15×15 k-mesh) on 4 vCPUs (AMD EPYC).", "Our DFT code, r²SCAN single point with band energies, 7 runs (2 atoms, 9×9×9 k-mesh): from 4 s (bands at 22 k-points) to 8 s (bands at 206 k-points) on 4 vCPUs (AMD EPYC), summing to 40 s.", "Gaussian-process model of a hybrid's correction to the bands, 4 runs: 2 s each on 4 vCPUs, summing to 8 s.", "Our DFT code, HSE06 single point with band energies, 3 runs (2 atoms, 5×5×5 k-mesh, light settings): from 45 s (bands at 20 k-points) to 65 s (bands at 28 k-points) on 16 vCPUs (AMD EPYC), summing to 2.6 min.", "BoltzTraP2, band interpolation and Boltzmann transport (2 atoms, 6 bands, 524 irreducible k-points): 22 s on 4 vCPUs (Intel Xeon).", "BoltzTraP2, band interpolation and search for valleys (2 atoms, 6 bands, 524 irreducible k-points): 25 s on 4 vCPUs (Intel Xeon).", "Together these used 49 vCPU-minutes."]}}